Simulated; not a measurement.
{"formula": "Ti2N2S", "space_group": "P6_3/mmc", "property": "relaxed structure and formation energy", "method": {"name": "r²SCAN", "program": "dft", "known_error": "On compounds other than oxides and halides in our tests, it missed measured formation enthalpies by 0.06 eV per atom and volumes by 1.6% on average. Its competing phases and elements may have used one too. Put on one zero, their energies agreed within 0.13 meV per atom in nine of ten, but about one magnetic run in fifty ended in another state."}, "notes": ["A learned potential took the relaxation's first steps, and DFT finished it. No distortion of lower symmetry was looked for, except any that an order of spins or orbitals brings, so the crystal may be unstable against one.", "The hull is built from a list of measured and predicted phases of these elements, in the same method. Most of those were relaxed by a learned potential and then loosely by DFT, which in a few left the potential's cell as it was.", "In our tests the cohesive energies of 22 transition metals missed by 0.4 eV per atom on average, and a compound carries its elements' errors in proportion.", "The formation energy is relative to ω-Ti (lower in r²SCAN than its usual form), N₂ molecules and orthorhombic S₈."], "caution": "Some of these results are doubtful; see the notes after them.", "values": {"formation_energy_eV_per_atom": -1.609, "energy_above_hull_meV_per_atom": 34, "cohesive_energy_eV_per_atom": 5.99, "band_gap_eV": 0.0, "states_at_fermi_level_per_eV_per_atom": 0.02, "unenhanced_sommerfeld_coefficient_mJ_per_K2_per_mol_of_atoms": 0.05, "density_g_per_cm3": 4.3, "volume_Å3_per_atom": 12.04, "magnetic_order": "none", "dimensions_of_bonding": 3, "is_polar": false, "nearest_neighbours_Å": {"Ti–N": 1.99, "Ti–S": 2.67}, "neighbours": {"Ti": "4 N (3 at 1.99 and 1 at 2.04 Å) and 3 S at 2.67 Å", "N": "4 Ti (3 at 1.99 and 1 at 2.04 Å)", "S": "6 Ti at 2.67 Å"}, "shortest_distances_of_other_pairs_Å": {"Ti–Ti": 3.12}, "lowest_mixture_of_other_formulas": [{"formula": "Ti8N9", "space_group": "P-1", "share_of_atoms": 0.637, "formation_energy_eV_per_atom": -1.872, "structure_is_from": "our own calculations"}, {"formula": "TiS2", "space_group": "P-3m1", "share_of_atoms": 0.3, "formation_energy_eV_per_atom": -1.498, "structure_is_from": "the Materials Project"}, {"formula": "N2", "space_group": "Pa-3", "share_of_atoms": 0.062, "formation_energy_eV_per_atom": -0.016, "structure_is_from": "the Materials Project"}], "energy_above_that_mixture_meV_per_atom": 34}, "structure": {"cell": {"a": 3.389, "c": 12.107}, "sites": [["Ti", "4f", "1/3", "2/3", 0.1001], ["N", "4f", "1/3", "2/3", 0.568], ["S", "2b", 0, 0, 0.25]], "relaxed_in": "r²SCAN", "before_relaxation": {"source": "a calculated one from the Alexandria database", "space_group": "P6_3/mmc", "cell": {"a": 3.407, "c": 12.138}, "sites": [["Ti", "4f", "1/3", "2/3", 0.1005], ["N", "4f", "1/3", "2/3", 0.5688], ["S", "2b", 0, 0, 0.25]]}}, "notes_on_the_results": {"notes": ["The states at the Fermi level are averaged over about 0.1 eV. Its bands overlap so little that this average may be what gives it most of them, so they and the Sommerfeld coefficient are only rough.", "Through its 4 N and 3 S, Ti shares a face with 1 Ti, edges with 9 Ti, and corners with 6 Ti.", "Learned potentials relaxed some other structures of this formula and put them higher, and DFT didn't calculate them, so one may still be lower. The nearest is in space group P-3m1, and is estimated to lie about 30 meV per atom higher.", "The relaxed crystal is itself among the listed phases, one built by analogy with a form of Zr₂N₂S.", "No lower state came from starting with parallel spins.", "It has no gap, as the valence and conduction bands overlap, by at least 0.15 eV.", "Its bands, in r²SCAN, touch or overlap only slightly, and that functional can close a real gap."]}, "run_times": {"relaxation_and_ground_state": ["The learned potential PET-MAD, first guess at the structure, which DFT may not use (10 atoms): 16 s on 4 vCPUs (Intel Xeon).", "r²SCAN single point, 5 runs (10 atoms): from 9 s (363 k-points, spin-polarised, light settings) to 12 s (900 k-points) on 4 vCPUs (AMD EPYC), summing to 51 s.", "r²SCAN relaxation (10 atoms, 363 k-points, 6 steps): 13 s on 4 vCPUs (AMD EPYC).", "r²SCAN single point with band energies, 2 runs (10 atoms, 576 k-points): 9 s (bands at 180 k-points) and 11 s (bands at 470 k-points) on 16 vCPUs (AMD EPYC).", "r²SCAN single point with band energies (10 atoms, 576 k-points, bands at 6 k-points): 11 s on 4 vCPUs (AMD EPYC).", "Together these used 11 vCPU-minutes."]}}